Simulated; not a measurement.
{"formula": "NiPdGe", "space_group": "P4/nmm", "property": "dilute substitutional solute", "of": {"solute": "S"}, "method": {"name": "r²SCAN supercell, relaxed in a fixed cell and corrected for its strain", "program": "dft", "known_error": "In pure non-magnetic metals, plain r²SCAN missed 22 measured heats of solution by 0.13 eV on average and up to 0.5, 32 changes of volume by 0.6 Å³ and up to 3.8, with transition metals' the worst, and 18 bindings with a vacancy by 0.07 eV and up to 0.2, and all three heats at saturation were 0.3 to 0.7 eV too high; no compound was checked."}, "notes": ["One atom of S took the place of one of Ge or Pd or Ni in a supercell of 48 atoms that repeats every 9.5 Å, and the atoms were relaxed in the fixed cell. Each of three unlike sites was calculated."], "caution": "Some of these results are doubtful; see the notes after them.", "structure": {"origin_choice": 2, "cell": {"a": 3.609, "c": 6.214}, "sites": [["Ni", "2a", 0.75, 0.25, 0], ["Pd", "2c", 0.25, 0.25, 0.3604], ["Ge", "2c", 0.25, 0.25, 0.7561]], "relaxed_in": "r²SCAN", "starting_structure": "a calculated one from the Materials Project"}, "values": {"replaces": "Ge", "heat_of_solution_from_its_element_eV": -0.12, "chemical_potential_of_the_replaced_atom_for_that_heat_from_its_element_eV": -1.06, "heat_of_solution_at_saturation_eV": 0.96, "change_of_volume_Å3_per_solute_atom": 0.4}, "ground_state": {"method": "r²SCAN", "program": "dft", "energy_above_hull_meV_per_atom": 0, "magnetic_order": "none"}, "notes_on_the_results": {"notes": ["Its heat of solution on Ge is −0.12 eV, counted from orthorhombic S₈ (space group Fddd), so dissolving it gives off heat. That is for the growth of the host that favours the solute most, with a chemical potential, counted from the element at 0 K, of −1.06 eV for Ge, in equilibrium with elemental Ni and solid Pd₂Ge from the Materials Project. The heat would be 1.52 eV on Pd and 3.08 eV on Ni, in the growth that favours each. So those differences needn't be site preferences. The S prefers the site of Ge to that of Pd by 2.17 eV where the host is grown poorest in Ge, and the site of Ge to that of Pd by 0.63 eV where it is poorest in Pd or Ni. At saturation the heat on Ge is 0.96 eV, with chemical potentials, counted from the elements at 0 K, of −1.08 eV for S and −1.06 eV for Ge, in equilibrium with elemental Ni, solid Pd₂Ge from the Materials Project and solid Ni₃S₂ from the Materials Project. The higher the heat at saturation, the less dissolves.", "With the S on Ge, relaxing moves the nearest atoms: 4 Ni by 0.05 Å inwards; 5 Pd by between 0.10 Å inwards and 0.09 Å outwards. The S ends 0.15 Å off the site, and as nearest neighbours has 4 Ni at 2.21 Å and 5 Pd at 2.51 to 2.79 Å. By the cell's stress and the host's bulk modulus, each atom of S would swell the crystal by 0.4 Å³, or 3% of a mean atom's volume. This state has no moments, and no run started with one on the solute.", "On Pd the S would change the volume by +6.7 Å³, ends 0.90 Å off the site, and has 4 Ni at 2.25 Å and 4 Ge at 2.66 Å. On Ni it would change the volume by +11.8 Å³, ends 0.62 Å off the site, and has 2 Ni at 2.19 Å, 3 Ge at 2.38 to 2.51 Å and 1 Pd at 2.49 Å.", "No site between the atoms was calculated. Each cell was relaxed again after the S had been pushed 0.3 Å off its place, so that no symmetry could hold it. That lowered the cell's energy by 0.17 eV for the lone S on Ni, and the results above are for that form. A lower form may still have been missed. Zero-point motion and the entropy of vibrations are left out.", "The remaining notes are on the crystal's structure and ground state.", "Learned potentials relaxed some other structures of this formula and put them higher, and DFT didn't calculate them, so one may still be lower."]}, "run_times": {"this_property": ["Choice of a supercell: 3 s on 16 vCPUs (AMD EPYC).", "r²SCAN single point, 3 runs (6 atoms, 1,728 k-points): 14 to 16 s each on 4 vCPUs (AMD EPYC), summing to 45 s.", "r²SCAN single point, 8 runs (48 atoms): from 33 s (3×3×3 k-mesh, spin-polarised) to 3.9 min (6×6×6 k-mesh) on 16 vCPUs (AMD EPYC), summing to 12 min.", "r²SCAN relaxation in a fixed cell, 10 runs (48 atoms, 3×3×3 k-mesh): from 23 s to 80 s (both of those: 5 steps) on 16 vCPUs (AMD EPYC), summing to 8.0 min.", "Together these used 5.4 vCPU-hours.", "Its runs, timed or not, include those on the perfect crystal, but not any shared ones behind its elements' energies and its competing phases."]}}